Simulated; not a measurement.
{"material": "amorphous SiO₂/largely crystalline HfO₂ with an oxide layer of 75% Ca and 25% Ra", "family": "dipole layers between amorphous silica and largely crystalline hafnia", "design": {"dopant": "Ca", "codopant": "Ra", "share": 25}, "added_cations_1e14_per_cm2": {"Ca": 5.44, "Ra": 1.81}, "method": "Learned potentials made this structure. NEP89 quenched the two films, and PET-MAD relaxed them, and then, with every mass set to 25 u, melted the middle of the stack at 5000 K, held it at 3200 K for 4.5 ps, cooled it to 1400 K in 9 ps and then to 100 K, and relaxed it. r²SCAN at 500 eV (PAW, Γ point, dipole correction) then relaxed it for up to 12 steps, towards 0.12 eV/Å. Atoms tagged 0 stayed where the potentials put them, and those tagged 2 moved as one body. The undoped stacks' and crystalline oxides' values were calculated beforehand in the DFT code, with the same PAW files. A threshold shift is the vacuum step of a blank, which is the same stack with a layer of HfO₂, less this stack's.", "check_against_measurements": "This method missed its check: for six elements, differences between mean shifts were 0.32 V off, where 0.25 was allowed and predicting no change gives 0.44. That supports a large change's direction, and not its size. The other quantities are unchecked. No measured shift was compared for Ca. No measured shift was compared for Ra.", "limits": "There is no silicon channel, gate metal or fixed charge, and the layer was put at the interface by hand. The potentials have no explicit long-range electrostatics. PET-MAD's energies favour large dipoles more than r²SCAN's do, so it probably exaggerates differences between layers. The slab's free faces can set its gap. The melt's height is fixed by an assumed volume for each oxide, which the added thickness mostly repeats.", "note": "This is one small glass. Its step scatters from glass to glass by 0.6 to 1.2 V, depending on the layer, so only the mean of many is a prediction. A state's shares are as the DFT code divides it among the atoms, and another division would give other shares.", "zero_of_the_shifts": "The blank only adds HfO₂ to HfO₂, which should shift nothing, yet its vacuum step lies 0.26 ± 0.05 V from that of the stack with no layer, for an unknown cause. So the zero of these shifts is unsure by about that much, and those from the blank were mostly more negative than the measured ones.", "threshold_shift_of_all_cells_V": {"mean": -1.107, "standard_error": 0.083, "cells": 127, "mean_from_the_stack_with_no_layer": -0.846}, "r2SCAN": {"vacuum_step_hafnia_less_silica_eV": 0.345, "slab_gap_eV": 3.596, "highest_filled_state_shares": {"Si": 0.0, "O": 0.95, "Hf": 0.04, "Ca": 0.0, "Ra": 0.0}, "lowest_empty_state_shares": {"Si": 0.14, "O": 0.66, "Hf": 0.03, "Ca": 0.15, "Ra": 0.02}, "threshold_shift_V": -2.747, "largest_force_left_eV_per_angstrom": 0.109, "dopants": {"Ca": {"effective_coordination_number": 4.57, "oxygen_bond_angstrom": 2.365, "share_of_its_oxygens_on_Si": 0.67, "share_of_its_oxygens_on_Hf": 0.54}, "Ra": {"effective_coordination_number": 6.65, "oxygen_bond_angstrom": 2.792, "share_of_its_oxygens_on_Si": 0.1, "share_of_its_oxygens_on_Hf": 1.0}}, "Si_O_Si_bridges": 40, "oxygens_on_one_Si": 16, "O_O_bonds": 0}, "structure_from_the_learned_potentials": {"cell_angstrom": [10.5, 10.5, 29.0], "elements": "Si O O O O O Si Si Si O O Si O O O O Si O Si O O Si Si O O O Si O O Si O O Si Si O Si O Si O O Si Si Si O O O O O Si O O O O O O O O O Si O O O Si O Si O Si O O O Si O Hf Hf Hf O O O O O O O O O O O O Hf Hf Hf O O Hf Hf Hf O Hf Hf O Hf Hf O O O O O Hf O O O Hf Hf O Hf O O O Hf O Hf O O O O O O O O Hf O O O O O O Hf Hf Hf O Hf O O O O O Ca Ra O Ca O O O Ca O O Ca Ca Ca O Ra", "tags": "1110001011101001010110000001010001111000110010010101001010110110100101012222112221122111111211222121212111221111211122122111122222122121222111221111111111111111", "positions_angstrom": [[5.238, 2.901, 14.26], [8.728, 5.445, 9.952], [5.905, 9.193, 10.3], [1.648, 9.165, 5.634], [3.771, 7.743, 5.256], [7.476, 1.032, 5.896], [3.464, 3.716, 12.071], [8.667, 5.42, 8.31], [7.396, 5.255, 10.964], [4.485, 4.066, 13.295], [6.731, 3.772, 10.666], [5.131, 8.196, 6.043], [10.135, 3.908, 13.823], [7.151, 5.95, 8.19], [3.136, 3.356, 7.199], [6.322, 6.461, 10.736], [9.757, 3.975, 6.287], [5.521, 8.573, 14.79], [4.71, 3.02, 7.171], [4.315, 2.701, 11.116], [1.816, 4.383, 9.308], [0.182, 9.459, 6.25], [2.316, 7.725, 5.952], [6.136, 0.165, 7.919], [9.752, 8.157, 5.912], [8.655, 4.036, 7.476], [6.038, 0.501, 6.359], [10.179, 2.179, 11.919], [9.465, 2.635, 5.482], [1.59, 5.404, 10.577], [4.958, 1.707, 6.233], [1.26, 6.576, 5.533], [10.224, 6.617, 6.097], [10.232, 0.541, 11.799], [3.015, 5.131, 11.409], [5.676, 2.577, 10.202], [4.391, 5.773, 17.123], [5.891, 5.716, 7.201], [1.317, 1.88, 8.5], [0.708, 3.971, 7.004], [6.788, 10.243, 9.371], [3.187, 2.245, 16.432], [0.189, 0.71, 8.659], [9.818, 6.382, 7.669], [8.292, 9.696, 15.132], [0.458, 9.828, 7.825], [9.933, 0.17, 5.534], [6.504, 1.162, 10.294], [9.016, 1.282, 6.25], [1.122, 6.855, 10.22], [6.062, 6.858, 6.027], [0.066, 0.21, 10.207], [9.345, 1.273, 7.871], [4.539, 5.926, 8.092], [3.914, 7.557, 9.953], [2.402, 7.455, 7.562], [4.13, 2.083, 15.086], [9.585, 5.311, 5.359], [0.53, 3.463, 12.55], [8.845, 10.464, 12.453], [4.741, 8.423, 7.613], [5.049, 7.976, 12.379], [8.043, 0.602, 16.089], [5.104, 2.772, 8.715], [5.287, 7.774, 10.827], [5.697, 9.625, 5.536], [1.774, 3.389, 8.07], [0.448, 4.696, 11.524], [5.662, 4.224, 6.601], [2.037, 3.333, 16.133], [3.788, 7.325, 8.369], [8.228, 9.584, 9.296], [4.461, 4.505, 23.304], [7.961, 9.757, 23.323], [6.211, 1.84, 22.208], [7.961, 0.725, 21.93], [2.975, 7.216, 19.888], [5.436, 4.795, 19.244], [6.213, 8.463, 23.692], [4.462, 3.252, 21.72], [7.965, 8.507, 21.737], [2.054, 9.356, 18.387], [4.278, 2.795, 17.602], [6.209, 5.652, 23.737], [6.208, 0.406, 23.744], [0.759, 6.981, 17.804], [5.984, 1.999, 20.054], [10.026, 9.441, 14.114], [6.804, 8.475, 16.283], [0.564, 0.043, 17.688], [7.239, 10.268, 19.343], [4.461, 0.724, 21.922], [9.167, 5.946, 14.201], [9.358, 6.08, 17.876], [4.461, 9.759, 23.32], [0.961, 0.726, 21.923], [0.961, 4.506, 23.31], [4.776, 6.701, 18.932], [4.464, 8.504, 21.736], [6.062, 4.293, 17.217], [7.96, 4.504, 23.308], [2.739, 0.73, 16.771], [2.711, 0.409, 23.74], [7.329, 2.84, 17.751], [6.579, 0.066, 16.554], [2.528, 4.354, 19.32], [2.713, 7.095, 22.217], [9.708, 3.213, 23.683], [9.65, 7.056, 19.973], [5.265, 8.234, 17.629], [4.205, 3.27, 19.642], [1.047, 8.006, 19.477], [9.714, 8.465, 23.693], [8.152, 8.572, 19.588], [7.61, 6.892, 14.909], [0.797, 1.933, 18.025], [7.962, 5.98, 21.924], [9.71, 1.843, 22.212], [8.521, 1.804, 15.133], [9.713, 7.096, 22.218], [2.713, 5.653, 23.738], [2.714, 1.888, 20.11], [7.438, 5.593, 17.504], [9.633, 2.03, 20.106], [10.298, 4.394, 18.47], [2.712, 3.213, 23.675], [0.957, 3.253, 21.726], [9.712, 0.408, 23.744], [2.711, 1.842, 22.206], [7.961, 3.253, 21.723], [10.241, 7.529, 13.767], [9.711, 5.653, 23.738], [0.963, 5.978, 21.924], [9.825, 5.437, 15.986], [0.962, 8.503, 21.736], [7.855, 1.656, 19.208], [0.961, 9.76, 23.319], [6.212, 7.095, 22.216], [6.21, 3.211, 23.677], [0.886, 3.113, 19.59], [6.365, 7.423, 20.007], [10.12, 9.515, 19.224], [4.463, 5.978, 21.919], [2.711, 8.465, 23.69], [6.062, 1.827, 13.384], [10.038, 8.22, 9.553], [3.152, 8.967, 15.711], [0.802, 10.348, 12.782], [6.254, 9.966, 13.048], [7.866, 5.228, 12.532], [2.096, 3.007, 12.65], [9.007, 0.728, 17.414], [2.149, 5.231, 17.291], [0.501, 9.86, 15.758], [6.127, 3.935, 15.161], [8.12, 2.636, 13.141], [10.156, 3.111, 16.3], [5.72, 6.324, 13.808], [8.335, 7.989, 17.672], [4.479, 10.214, 19.333]]}, "structure_after_r2SCAN": {"cell_angstrom": [10.5, 10.5, 29.0], "elements": "Si O O O O O Si Si Si O O Si O O O O Si O Si O O Si Si O O O Si O O Si O O Si Si O Si O Si O O Si Si Si O O O O O Si O O O O O O O O O Si O O O Si O Si O Si O O O Si O Hf Hf Hf O O O O O O O O O O O O Hf Hf Hf O O Hf Hf Hf O Hf Hf O Hf Hf O O O O O Hf O O O Hf Hf O Hf O O O Hf O Hf O O O O O O O O Hf O O O O O O Hf Hf Hf O Hf O O O O O Ca Ra O Ca O O O Ca O O Ca Ca Ca O Ra", "tags": "1110001011101001010110000001010001111000110010010101001010110110100101012222112221122111111211222121212111221111211122122111122222122121222111221111111111111111", "positions_angstrom": [[5.318, 2.888, 14.166], [8.741, 5.436, 9.941], [5.912, 9.187, 10.231], [1.648, 9.165, 5.634], [3.771, 7.743, 5.256], [7.476, 1.032, 5.896], [3.507, 3.742, 12.041], [8.667, 5.42, 8.31], [7.401, 5.255, 10.947], [4.539, 4.088, 13.252], [6.735, 3.79, 10.609], [5.131, 8.196, 6.043], [10.145, 3.87, 13.756], [7.151, 5.95, 8.19], [3.136, 3.356, 7.199], [6.357, 6.477, 10.695], [9.757, 3.975, 6.287], [5.537, 8.448, 14.811], [4.71, 3.02, 7.171], [4.329, 2.704, 11.092], [1.812, 4.374, 9.307], [0.182, 9.459, 6.25], [2.316, 7.725, 5.952], [6.136, 0.165, 7.919], [9.752, 8.157, 5.912], [8.655, 4.036, 7.476], [6.038, 0.501, 6.359], [10.287, 2.214, 11.795], [9.465, 2.635, 5.482], [1.635, 5.432, 10.556], [4.958, 1.707, 6.233], [1.26, 6.576, 5.533], [10.224, 6.617, 6.097], [10.308, 0.575, 11.771], [3.068, 5.154, 11.36], [5.694, 2.578, 10.196], [4.54, 5.676, 17.012], [5.891, 5.716, 7.201], [1.317, 1.88, 8.5], [0.708, 3.971, 7.004], [6.805, 10.255, 9.369], [3.28, 2.122, 16.308], [0.189, 0.71, 8.659], [9.818, 6.382, 7.669], [8.32, 9.666, 14.991], [0.458, 9.828, 7.825], [9.933, 0.17, 5.534], [6.538, 1.18, 10.256], [9.016, 1.282, 6.25], [1.185, 6.878, 10.153], [6.062, 6.858, 6.027], [0.1, 0.185, 10.184], [9.345, 1.273, 7.871], [4.539, 5.926, 8.092], [3.938, 7.562, 9.949], [2.402, 7.455, 7.562], [4.23, 2.027, 14.959], [9.585, 5.311, 5.359], [0.576, 3.491, 12.5], [8.902, 10.562, 12.41], [4.741, 8.423, 7.613], [5.126, 7.99, 12.366], [8.123, 0.552, 16.004], [5.104, 2.772, 8.715], [5.323, 7.789, 10.813], [5.697, 9.625, 5.536], [1.774, 3.389, 8.07], [0.496, 4.771, 11.53], [5.662, 4.224, 6.601], [2.157, 3.254, 16.025], [3.788, 7.325, 8.369], [8.252, 9.606, 9.274], [4.611, 4.374, 23.182], [8.111, 9.627, 23.2], [6.36, 1.71, 22.085], [8.111, 0.595, 21.807], [3.111, 7.104, 19.764], [5.581, 4.659, 19.119], [6.362, 8.332, 23.569], [4.612, 3.121, 21.597], [8.114, 8.376, 21.614], [2.164, 9.301, 18.324], [4.38, 2.643, 17.488], [6.358, 5.522, 23.614], [6.357, 0.276, 23.621], [0.949, 6.92, 17.671], [6.135, 1.892, 19.936], [10.086, 9.407, 14.024], [6.88, 8.429, 16.254], [0.679, -0.04, 17.572], [7.385, 10.148, 19.211], [4.611, 0.594, 21.8], [9.208, 5.926, 14.127], [9.541, 6.016, 17.776], [4.61, 9.629, 23.197], [1.11, 0.595, 21.8], [1.11, 4.376, 23.187], [4.918, 6.574, 18.871], [4.613, 8.374, 21.613], [6.219, 4.182, 17.13], [8.109, 4.374, 23.185], [2.783, 0.615, 16.587], [2.86, 0.278, 23.618], [7.446, 2.68, 17.622], [6.652, 0.022, 16.457], [2.688, 4.246, 19.233], [2.862, 6.964, 22.094], [9.857, 3.082, 23.56], [9.802, 6.934, 19.837], [5.39, 8.111, 17.584], [4.344, 3.132, 19.526], [1.193, 7.928, 19.376], [9.864, 8.335, 23.57], [8.286, 8.463, 19.491], [7.669, 6.85, 14.87], [0.903, 1.856, 17.891], [8.111, 5.85, 21.802], [9.86, 1.713, 22.089], [8.615, 1.755, 15.058], [9.862, 6.966, 22.095], [2.862, 5.523, 23.615], [2.837, 1.777, 19.984], [7.65, 5.408, 17.405], [9.787, 1.918, 19.984], [10.487, 4.323, 18.336], [2.862, 3.083, 23.552], [1.106, 3.122, 21.603], [9.862, 0.278, 23.622], [2.861, 1.712, 22.083], [8.11, 3.123, 21.6], [10.197, 7.516, 13.542], [9.86, 5.523, 23.615], [1.112, 5.847, 21.801], [9.991, 5.451, 15.857], [1.111, 8.373, 21.613], [7.989, 1.538, 19.112], [1.11, 9.629, 23.196], [6.361, 6.965, 22.093], [6.359, 3.08, 23.554], [1.036, 2.999, 19.473], [6.52, 7.279, 19.899], [10.23, 9.405, 19.113], [4.612, 5.848, 21.796], [2.861, 8.335, 23.567], [6.129, 1.846, 13.245], [10.047, 8.246, 9.634], [3.136, 8.606, 15.838], [0.872, 10.343, 12.72], [6.229, 9.941, 13.244], [7.88, 5.208, 12.496], [2.141, 3.056, 12.626], [9.122, 0.601, 17.296], [2.303, 5.113, 17.221], [0.551, 9.675, 15.676], [6.243, 3.886, 15.059], [8.206, 2.548, 13.068], [10.281, 3.076, 16.209], [5.751, 6.319, 13.842], [8.427, 7.868, 17.565], [4.614, 10.15, 19.185]]}, "run_times": ["melt and quench of 2 cells with the learned potential PET-MAD, 64 runs (160 atoms): 3,443 to 6,582 s each on 4 vCPUs (AMD EPYC, Intel Xeon).", "r²SCAN relaxation, 127 runs (160 atoms): 231 to 2,718 s each on 16 vCPUs (AMD EPYC, Intel Xeon).", "HSE06 single point, 4 runs (160 atoms): 812 to 946 s each on 16 vCPUs (Intel Xeon)."]}